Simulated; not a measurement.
{"formula": "CdTe", "space_group": "F-43m", "property": "quasiparticle band gap", "method": {"name": "G₀W₀ from r²SCAN, without phonons or spin–orbit coupling, but for the values that name the coupling", "program": "dft", "known_error": "In our tests on 16 semiconductors with heavy atoms, none an oxide, G₀W₀ from r²SCAN missed the measured band gap by 0.2 eV on average without spin–orbit coupling, and by 0.13 with it."}, "notes": ["For the gap with spin–orbit coupling, each band edge is moved as the coupling moves it in r²SCAN.", "The DFT code gives the quasiparticle levels, and our own scripts extrapolate them in plane waves and k-points and interpolate them onto a denser mesh of k-points."], "structure": {"cell": {"a": 6.52}, "sites": [["Cd", "4a", 0, 0, 0], ["Te", "4c", 0.25, 0.25, 0.25]], "relaxed_in": "r²SCAN+rVV10", "starting_structure": "a measured one from the Crystallography Open Database"}, "values": {"band_gap_eV": 1.8, "gap_type": "direct", "valence_top_at": "Γ", "conduction_bottom_at": "Γ", "least_direct_gap_eV": 1.8, "numerical_error_eV": 0.08, "quasiparticle_weight_at_valence_top": 0.77, "quasiparticle_weight_at_conduction_bottom": 0.79, "gap_between_the_same_states_in_r²SCAN_eV": 1.22, "gap_between_the_same_states_with_bare_exchange_eV": 6.6, "band_gap_with_spin_orbit_eV": 1.54, "least_direct_gap_with_spin_orbit_eV": 1.54}, "measured": ["The measured band gap is 1.61 eV, at 4.5 K, by photoluminescence, on a film, taken here to be of the form with space group F-43m (Kosyak et al., Journal of Alloys and Compounds, 2016).", "A measured gap includes the effects of vibrations and of spin–orbit coupling, which usually narrow it, and an optical one is lower again by the exciton's binding. Where the gap is indirect, a value that isn't said to be direct or indirect may be the lowest direct gap.", "Measured: band gap 1.5 eV (zinc blende).", "Measured: band gap 1.45 eV (bulk).", "Measured: band gap 1.45 eV (298 K).", "Measured: band gap 1.45 eV (cubic).", "Measured: band gap 1.47 eV (zinc blende, 298 K)."], "ground_state": {"method": "r²SCAN+rVV10", "program": "dft", "energy_above_hull_meV_per_atom": 0, "band_gap_eV": 1.17, "band_gap_with_spin_orbit_eV": 0.91, "magnetic_order": "none"}, "notes_on_the_results": {"notes": ["G₀W₀ starts from r²SCAN without rVV10, whose gap on this structure is 1.22 eV.", "On 125 k-points, with the screening and the empty bands cut off at 100 eV, G₀W₀'s gap is an unconverged 1.67 eV. Extrapolating the mesh, from 64 and 125 points, changes that by +0.07 eV. Extrapolating the basis, by runs with harder PAW files and cutoffs of up to 600 eV on a coarser mesh, changes it by +0.07 eV. The numerical error is about ±0.08 eV, mostly from the k-mesh."]}, "run_times": {"this_property": ["G₀W₀@r²SCAN quasiparticle energies with their ground state, 5 runs (2 atoms): from 3 s (2×2×2 k-mesh, 175 bands, 100 eV screening cutoff) to 2.6 min (2×2×2 k-mesh, 1,277 bands, 400 eV screening cutoff) on 4 vCPUs (Intel Xeon), summing to 4.0 min.", "G₀W₀@r²SCAN quasiparticle energies with their ground state (2 atoms, 2×2×2 k-mesh, 2,331 bands, 600 eV screening cutoff): 3.6 min on 16 vCPUs (Intel Xeon).", "r²SCAN+rVV10 single point with band energies, 2 runs (2 atoms, 5×5×5 k-mesh): 2 s (bands at 13 k-points) and 2 s (bands at 1 k-point) on 4 vCPUs (Intel Xeon).", "r²SCAN single point, 2 runs (2 atoms): 2 s (5×5×5 k-mesh) and 6 s (8×8×8 k-mesh) on 4 vCPUs (Intel Xeon).", "r²SCAN single point with band energies, 3 runs (2 atoms, 5×5×5 k-mesh): from 2 s (bands at 2 k-points) to 3 s (bands at 47 k-points) on 4 vCPUs (Intel Xeon), summing to 7 s.", "r²SCAN+SOC single point with band energies (2 atoms, 5×5×5 k-mesh, with a search for the band edges): 10 s on 4 vCPUs (Intel Xeon).", "Together these used 75 vCPU-minutes."]}}